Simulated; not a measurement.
{"property": "hyperfine couplings of a paramagnetic defect, as ESR and ENDOR would see them", "host": "4H-SiC", "formula": "SiC", "defect": "O on a site of C next to a vacancy of Si", "symbol": "O_C–v_Si", "charge": 1, "spin_S": "3/2", "lies_on": "the hexagonal site of C and the quasi-cubic site of Si", "method": "Every coupling is calculated by DFT, and not measured, in the plane-wave PAW program VASP 6.6.1 (a patched build), with the tensors as in Szász, Hornos, Marsman and Gali (Phys. Rev. B 88, 075202). Each is under its method's name: the screened hybrid HSE06; DD-PBE0, an unscreened hybrid with a share of 1/ε∞ = 0.151 of exact exchange (with ε∞ from r²SCAN in our DFT code); the meta-GGA r²SCAN; or the GGA PBEsol. With less exact exchange a trapped carrier tends to spread further. The cell has 160 sites, on r²SCAN's lattice from our DFT code, with the Γ point alone, a cutoff of 400 eV and the PAW files C, O and Si_GW. The starting structure and the spin came from an earlier search over sites, shapes and spins, in r²SCAN and HSE06 in our DFT code. HSE06 relaxed it at that spin, aiming at forces under 0.05 eV/Å. Each method was then made self-consistent at that one structure and spin, from HSE06's orbitals. To show the one k-point's error, which is probably smaller in the hybrids, PBEsol was also run on a 2×2×2 Monkhorst–Pack mesh. The contact term includes VASP's perturbative term for the core's polarisation at C and O, which VASP finds with a GGA's potential in every method. It leaves out the frozen core's polarisation at Si. The calculation is scalar-relativistic, with no spin–orbit coupling, and so has no g shift and no orbital term. It has no vibrations either. Nuclear spins, moments and abundances are from EasySpin's table, after Stone (IAEA INDC(NDS)-0658 and 0650).", "lab_check": "For nuclei other than transition-metal guests' own, the method passed its check against 73 measured couplings of 45 centres: HSE06's median error in a coupling's size was 7%, with 65 within 30%. DD-PBE0's was 7%, r²SCAN's 10% and PBEsol's 19%. HSE06's median error in 16 measured quadrupole couplings' sizes was 8%, and 58 of 71 centres had the point group of their source's model. Signs weren't checked, and many of the measured values were read from abstracts or from others' tables. Another 8 measured centres have no finished calculation.", "known_error": "In tests in HSE06 on a few centres, the largest coupling of the atom with the most spin changed by up to 7% in a cell twice as large (5 centres, in SiC, AlN, Si₃N₄ and HfO₂), by up to 3% with a higher cutoff and finer grids (9 centres), and by under 1% when relaxed further (10). In the first two of those tests, weaker couplings changed by up to 11% and 6%. All of those were at the Γ point. For five more centres in smaller cells of InGaZnO₄, In₂O₃ and ZnO, three of them at a mean-value point, the higher cutoff and finer grids changed none by over 4%. In narrower gaps the spin reaches further, and the errors are larger: for Se⁺ in Si, in PBEsol, 512 sites on a mesh changed the nearest Si's coupling by about 20%, and a weaker one by over a factor of two. Each PAW file was tested on a few small radicals or free ions, against all-electron X2C in PySCF in the same functional, with the coupling's operator by our own code. Each isotope below has VASP's error in a for the worst test with s-like spin, and for the worst with pure p or d spin, whose a comes from polarisation alone, where there was such a test. Those errors are percentages of the all-electron HSE06 value, and a positive one lies on the side away from zero. With p or d spin, much of r²SCAN's and PBEsol's difference from HSE06 in a is this error in the core's treatment, so b and the atoms' spins compare the functionals more fairly. The field gradients weren't tested in that way. Quadrupole couplings of B, Zn, Ga, Ge and In may be somewhat off. Searching 61 defects again, with three times the random moves, found a lower state at 7 of their 183 stable charges (4%).", "definitions": "Couplings are for H = S·A·I, with the state's whole spin S, and include the sign of the isotope's magnetic moment. The isotropic part a is the contact term. The axial part b is half of the dipolar principal value of largest size, so an axial tensor has a + 2b along its axis and a − b across it. At g = 2, 28.0 MHz splits a line by 1 mT. Vzz is the electric field gradient's principal value of largest size, and η is |Vxx − Vyy|/|Vzz|. In the methods other than HSE06, b and Vzz are from the principal values whose axes lie nearest to HSE06's. An atom's spin is the net spin, in electrons, of all the space that is nearer to it than to any other atom, so a vacancy's is shared among its neighbours. The parts by angular momentum are those within its PAW sphere, which misses much of a diffuse orbital and can take in some of a neighbour's. Places are in Å from the defect's middle. They and the axes are in the Cartesian frame of the primitive cell below. A small v is a vacancy.", "notes": ["The search's lowest state has opposed spins, whose couplings one determinant can't give, so the state with those spins parallel is given by our choice.", "Another state, with Sz = 1/2, was relaxed too, and in HSE06 lies 0.17 eV below this one, so this isn't HSE06's ground state. That one has opposed spins, and so is a mixture of spin states, whose own energies usually lie further apart."], "structure_in_HSE06": {"in_words": "One O lies 0.30 Å from a 4-fold site of C, with 3 Si at 1.84 Å. A 4-fold site of Si is empty, 2.19 Å from the O.", "atoms_as_element_x_y_z_spin": ["O -0.89 0.52 -0.36 0.02", "Si -0.67 2.19 0.36 0.00", "Si -2.24 -0.51 0.35 0.00", "Si -0.67 0.39 -2.19 0.00", "C 0.90 -0.52 2.48 0.76", "C 0.90 -2.52 -0.33 0.77", "C 2.64 0.48 -0.33 0.77"]}, "spin_on_all_atoms_by_element": {"HSE06": {"C": 2.8, "O": 0.02, "Si": 0.18}, "DD-PBE0": {"C": 2.78, "O": 0.02, "Si": 0.2}, "r²SCAN": {"C": 2.83, "O": 0.02, "Si": 0.15}, "PBEsol": {"C": 2.72, "O": 0.02, "Si": 0.26}, "PBEsol on the mesh": {"C": 2.73, "O": 0.02, "Si": 0.25}}, "isotopes": {"¹⁷O": {"I": "5/2", "γ/2π_MHz/T": -5.774, "Q_barn": -0.0256, "natural_abundance_percent": 0.038, "tests_on_radicals": {"with s-like spin": {"all_electron_a_in_HSE06_MHz": -275, "VASP's_error_percent": {"HSE06": 3, "r²SCAN": 15, "PBEsol": 6}}, "with pure p spin": {"all_electron_a_in_HSE06_MHz": -58.8, "VASP's_error_percent": {"HSE06": 5, "r²SCAN": 69, "PBEsol": 19}}, "VASP's_error_in_b_in_HSE06_percent": 2}}, "¹³C": {"I": "1/2", "γ/2π_MHz/T": 10.708, "natural_abundance_percent": 1.07, "tests_on_radicals": {"with s-like spin": {"all_electron_a_in_HSE06_MHz": 288, "VASP's_error_percent": {"HSE06": 1, "r²SCAN": 9, "PBEsol": 5}}, "with pure p spin": {"all_electron_a_in_HSE06_MHz": 83.2, "VASP's_error_percent": {"HSE06": 5, "r²SCAN": 40, "PBEsol": 19}}, "VASP's_error_in_b_in_HSE06_percent": 3}}, "²⁹Si": {"I": "1/2", "γ/2π_MHz/T": -8.465, "natural_abundance_percent": 4.6832, "tests_on_radicals": {"with s-like spin": {"all_electron_a_in_HSE06_MHz": -416, "VASP's_error_percent": {"HSE06": 1, "r²SCAN": -5, "PBEsol": 2}}, "with pure p spin": {"all_electron_a_in_HSE06_MHz": -145, "VASP's_error_percent": {"HSE06": 3, "r²SCAN": -15, "PBEsol": 8}}, "VASP's_error_in_b_in_HSE06_percent": -1}}}, "about_the_shells": "No symmetry was imposed on the runs. The approximate point group has those of the crystal's operations that keep the nearby atoms within 0.07 Å (0.2 Å in a flexible network, if its bonds match), and the main spins and their couplings within 15%, in HSE06 or on a mesh if one was run. Spins and tensors are averaged over it, since the supercell and its k-point often have less symmetry than the defect. Where they split like nuclei by more than that, the group found is too low. A shell is the nuclei of one element that lie about as far from the defect's middle and whose principal values match within about 5% of the largest, by symmetry or by chance. Its values are their mean, and its place, neighbours and axis are those of one of them. Only the defect's own atoms, those with the most spin and the most strongly coupled are given, and none that lies nearly as close to the defect's image in the next cell. The values are for one frozen structure, whose spin can be gathered on fewer atoms than ESR finds. A real centre that hops or tunnels between like distortions shows their average, and one on another of the host's sites may differ.", "approximate_point_group": "Cs", "shells": [{"nucleus": "¹⁷O", "count": 1, "role": "the defect's own", "place_Å": "-0.89 0.51 -0.36", "from_the_nearest_atom_with_the_most_spin_Å": 3.52, "neighbours": "3 Si at 1.84 Å", "spin_on_each_atom": {"HSE06": 0.02, "DD-PBE0": 0.021, "r²SCAN": 0.021, "PBEsol": 0.024, "PBEsol on the mesh": 0.022}, "spin_in_its_sphere_in_HSE06": {"p": 0.01}, "isotropic_a_MHz": {"HSE06": -0.98, "DD-PBE0": -0.89, "r²SCAN": -1.29, "PBEsol": -0.64, "PBEsol on the mesh": -0.92}, "core's_part_of_a_in_HSE06_MHz": 0.6, "axial_b_MHz": {"HSE06": -0.7, "DD-PBE0": -0.75, "r²SCAN": -0.83, "PBEsol": -0.86, "PBEsol on the mesh": -0.69}, "principal_values_in_HSE06_MHz": [-2.38, -0.34, -0.22], "axis_of_b_in_HSE06": "0.82 -0.47 0.32", "quadrupole_coupling_eQVzz/h_MHz": {"HSE06": 6.42, "DD-PBE0": 6.33, "r²SCAN": 6.25, "PBEsol": 6.07, "PBEsol on the mesh": 6.09}, "η_in_HSE06": 0.04}, {"nucleus": "¹³C", "count": 3, "role": "the one with the most spin in HSE06", "place_Å": "0.90 -0.52 2.48", "neighbours": "3 Si at 1.84 to 1.85 Å", "spin_on_each_atom": {"HSE06": 0.764, "DD-PBE0": 0.744, "r²SCAN": 0.756, "PBEsol": 0.676, "PBEsol on the mesh": 0.684}, "spin_in_its_sphere_in_HSE06": {"s": 0.027, "p": 0.361}, "isotropic_a_MHz": {"HSE06": 34.1, "DD-PBE0": 31.5, "r²SCAN": 51.4, "PBEsol": 27.3, "PBEsol on the mesh": 28.0}, "core's_part_of_a_in_HSE06_MHz": -24.2, "axial_b_MHz": {"HSE06": 21.3, "DD-PBE0": 20.9, "r²SCAN": 21.6, "PBEsol": 18.7, "PBEsol on the mesh": 18.9}, "principal_values_in_HSE06_MHz": [76.6, 12.9, 12.7], "axis_of_b_in_HSE06": "0.00 0.00 1.00"}, {"nucleus": "¹³C", "count": 1, "place_Å": "0.87 -0.50 -2.71", "from_the_nearest_atom_with_the_most_spin_Å": 3.12, "neighbours": "4 Si at 1.86 to 1.95 Å", "spin_on_each_atom": {"HSE06": 0.046, "DD-PBE0": 0.049, "r²SCAN": 0.051, "PBEsol": 0.059, "PBEsol on the mesh": 0.059}, "spin_in_its_sphere_in_HSE06": {"s": 0.005, "p": 0.026}, "isotropic_a_MHz": {"HSE06": 11.2, "DD-PBE0": 11.2, "r²SCAN": 12.2, "PBEsol": 11.3, "PBEsol on the mesh": 12.0}, "core's_part_of_a_in_HSE06_MHz": -1.53, "axial_b_MHz": {"HSE06": -0.88, "DD-PBE0": -0.92, "r²SCAN": -0.96, "PBEsol": -1.05, "PBEsol on the mesh": -1.05}, "principal_values_in_HSE06_MHz": [12.4, 11.8, 9.47], "axis_of_b_in_HSE06": "0.73 -0.42 -0.54"}, {"nucleus": "²⁹Si", "count": 2, "place_Å": "2.44 2.16 0.38", "from_the_nearest_atom_with_the_most_spin_Å": 1.83, "neighbours": "4 C at 1.83 to 1.89 Å", "spin_on_each_atom": {"HSE06": 0.01, "DD-PBE0": 0.011, "r²SCAN": 0.006, "PBEsol": 0.014, "PBEsol on the mesh": 0.014}, "spin_in_its_sphere_in_HSE06": {"s": -0.004, "p": -0.009, "d": 0.012}, "isotropic_a_MHz": {"HSE06": 11.3, "DD-PBE0": 10.3, "r²SCAN": 11.3, "PBEsol": 8.63, "PBEsol on the mesh": 8.59}, "axial_b_MHz": {"HSE06": 0.2, "DD-PBE0": 0.17, "r²SCAN": 0.18, "PBEsol": 0.09, "PBEsol on the mesh": 0.08}, "principal_values_in_HSE06_MHz": [11.7, 11.1, 11.0], "axis_of_b_in_HSE06": "0.81 0.59 -0.01"}, {"nucleus": "²⁹Si", "count": 3, "place_Å": "4.00 -0.54 0.38", "from_the_nearest_atom_with_the_most_spin_Å": 1.84, "neighbours": "4 C at 1.84 to 1.89 Å", "spin_on_each_atom": {"HSE06": 0.008, "DD-PBE0": 0.01, "r²SCAN": 0.005, "PBEsol": 0.013, "PBEsol on the mesh": 0.013}, "spin_in_its_sphere_in_HSE06": {"s": -0.004, "p": -0.009, "d": 0.011}, "isotropic_a_MHz": {"HSE06": 11.3, "DD-PBE0": 10.4, "r²SCAN": 11.4, "PBEsol": 8.65, "PBEsol on the mesh": 8.71}, "axial_b_MHz": {"HSE06": 0.11, "DD-PBE0": 0.08, "r²SCAN": 0.08, "PBEsol": 0.03, "PBEsol on the mesh": -0.01}, "principal_values_in_HSE06_MHz": [11.5, 11.2, 11.1], "axis_of_b_in_HSE06": "0.88 0.44 -0.18"}, {"nucleus": "²⁹Si", "count": 4, "place_Å": "2.45 0.39 -2.17", "from_the_nearest_atom_with_the_most_spin_Å": 1.85, "neighbours": "4 C at 1.85 to 1.89 Å", "spin_on_each_atom": {"HSE06": 0.013, "DD-PBE0": 0.014, "r²SCAN": 0.009, "PBEsol": 0.017, "PBEsol on the mesh": 0.017}, "spin_in_its_sphere_in_HSE06": {"s": -0.004, "p": -0.009, "d": 0.013}, "isotropic_a_MHz": {"HSE06": 10.7, "DD-PBE0": 9.8, "r²SCAN": 10.8, "PBEsol": 8.02, "PBEsol on the mesh": 8.06}, "axial_b_MHz": {"HSE06": 0.27, "DD-PBE0": 0.24, "r²SCAN": 0.27, "PBEsol": 0.17, "PBEsol on the mesh": 0.17}, "principal_values_in_HSE06_MHz": [11.2, 10.7, 10.2]}, {"nucleus": "¹³C", "count": 3, "place_Å": "5.53 0.37 -0.26", "from_the_nearest_atom_with_the_most_spin_Å": 2.9, "neighbours": "4 Si at 1.88 to 1.90 Å", "spin_on_each_atom": {"HSE06": 0.046, "DD-PBE0": 0.048, "r²SCAN": 0.049, "PBEsol": 0.057, "PBEsol on the mesh": 0.054}, "spin_in_its_sphere_in_HSE06": {"s": 0.004, "p": 0.025}, "isotropic_a_MHz": {"HSE06": 7.12, "DD-PBE0": 6.79, "r²SCAN": 8.06, "PBEsol": 6.21, "PBEsol on the mesh": 6.16}, "core's_part_of_a_in_HSE06_MHz": -1.63, "axial_b_MHz": {"HSE06": 1.71, "DD-PBE0": 1.79, "r²SCAN": 1.85, "PBEsol": 2.0, "PBEsol on the mesh": 1.92}, "principal_values_in_HSE06_MHz": [10.5, 5.46, 5.38], "axis_of_b_in_HSE06": "0.98 0.17 -0.08"}, {"nucleus": "¹³C", "count": 4, "place_Å": "-0.66 -4.97 -0.26", "from_the_nearest_atom_with_the_most_spin_Å": 2.9, "neighbours": "4 Si at 1.88 to 1.90 Å", "spin_on_each_atom": {"HSE06": 0.044, "DD-PBE0": 0.046, "r²SCAN": 0.047, "PBEsol": 0.051, "PBEsol on the mesh": 0.052}, "spin_in_its_sphere_in_HSE06": {"s": 0.004, "p": 0.024}, "isotropic_a_MHz": {"HSE06": 6.97, "DD-PBE0": 6.65, "r²SCAN": 7.84, "PBEsol": 5.98, "PBEsol on the mesh": 6.1}, "core's_part_of_a_in_HSE06_MHz": -1.54, "axial_b_MHz": {"HSE06": 1.6, "DD-PBE0": 1.66, "r²SCAN": 1.72, "PBEsol": 1.73, "PBEsol on the mesh": 1.78}, "principal_values_in_HSE06_MHz": [10.2, 5.42, 5.31], "axis_of_b_in_HSE06": "0.34 0.94 0.08"}], "zero_field_splitting": {"about": "It's for H = D(Sz² − S(S+1)/3) + E(Sx² − Sy²), and has only the electrons' magnetic dipole interaction, in one spin-polarised determinant. That leaves out spin–orbit coupling, which matters beside heavier atoms, or where two spins share one atom or a diatomic. It isn't corrected for spin contamination, which can change it by tens of per cent. A D or an E under about 150 MHz can be wholly the supercell's, and where E is near D/3, D's sign means little. Unless symmetry makes it zero, a small E beside a large D is rough, and is given only as a bound. It missed its check against 8 measured centres in diamond, SiC and h-BN: HSE06's median error in D's size was 42%, with 6 too large, and PBEsol's was 23%.", "D_MHz": {"HSE06": 1376, "DD-PBE0": 1296, "r²SCAN": 1423, "PBEsol": 1073}, "size_of_E_MHz": {"HSE06": 3, "DD-PBE0": 1, "r²SCAN": 3, "PBEsol": 14}, "axis_in_HSE06": "0.82 -0.47 0.33"}, "agreement_between_methods": {"about": "Each is against HSE06. The overlap is 1 − Σ|s − s′|/Σ(|s| + |s′|) over all atoms, and is 1 where their spins are the same. The counts and the mean are over the shells above that have a principal value of 5 MHz or more in HSE06, and the mean is of the changes' sizes, in the principal value whose axis lies nearest to that of HSE06's largest.", "DD-PBE0": {"overlap_of_the_atoms'_spins": 0.98, "shells_with_the_same_sign_of_a": "7 of 7", "same_strongest_shell": true, "mean_change_in_the_largest_principal_value_percent": 5}, "r²SCAN": {"overlap_of_the_atoms'_spins": 0.98, "shells_with_the_same_sign_of_a": "7 of 7", "same_strongest_shell": true, "mean_change_in_the_largest_principal_value_percent": 8}, "PBEsol": {"overlap_of_the_atoms'_spins": 0.91, "shells_with_the_same_sign_of_a": "7 of 7", "same_strongest_shell": true, "mean_change_in_the_largest_principal_value_percent": 15}}, "host_crystal": {"space_group": "P6_3mc", "primitive_cell_Å": ["3.0779 0.0000 0.0000", "-1.5390 2.6655 0.0000", "0.0000 0.0000 10.0772"], "supercell_matrix": [[0, 4, 0], [2, -1, -1], [-5, -2, 0]], "nearest_image_Å": 12.3}, "run_times": ["a rough start in PBEsol or PBEsol+U, an HSE06 relaxation, and the couplings in HSE06 and then in the three other methods, and in PBEsol on a mesh, in VASP (159 atoms): 2,529 s on 16 vCPUs (Intel Xeon).", "a rough start in PBEsol or PBEsol+U and an HSE06 relaxation of the other state, in VASP (159 atoms): 747 s on 16 vCPUs (Intel Xeon)."]}